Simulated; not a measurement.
{"formula": "La(BH4)3", "space_group": "Fm-3c", "property": "relaxed structure and formation energy", "method": {"name": "r²SCAN", "program": "dft", "known_error": "On compounds other than oxides and halides in our tests, it missed measured formation enthalpies by 0.06 eV per atom and volumes by 1.6% on average. Its competing phases and elements may have used any of our builds. Put on one zero, their energies agreed within 0.13 meV per atom in nine of ten, but about one magnetic run in fifty ended in another state."}, "notes": ["The hull is built from a list of measured and predicted phases of these elements, in the same method. Most of those were relaxed by a learned potential and then loosely by DFT, which in a few left the potential's cell as it was.", "The formation energy leaves out zero-point energy, which matters with so much hydrogen.", "Through its 12 H, La shares edges with 6 B. Through its 4 H, B shares edges with 2 La.", "The formation energy is relative to double hcp La, α-rhombohedral B and H₂ molecules.", "Our list of phases has no other structure of this formula, so none was compared.", "The gap in r²SCAN is typically 20 to 30% too narrow, by our tests."], "values": {"formation_energy_eV_per_atom": -0.345, "energy_above_hull_meV_per_atom": 0, "cohesive_energy_eV_per_atom": 3.5, "band_gap_eV": 5.31, "gap_is_direct": false, "least_direct_gap_eV": 5.32, "density_g_per_cm3": 1.53, "volume_Å3_per_atom": 12.41, "magnetic_order": "none", "dimensions_of_bonding": 3, "is_polar": false, "nearest_neighbours_Å": {"B–H": 1.22, "La–H": 2.46}, "neighbours": {"La": "12 H at 2.46 Å [distorted LaH₁₂ icosahedron]", "B": "4 H at 1.22 Å", "H": "1 B at 1.22 Å and 1 La at 2.46 Å"}, "lowest_mixture_of_other_formulas": [{"formula": "H2", "share_of_atoms": 0.422}, {"formula": "LaB12H12", "space_group": "P31c", "share_of_atoms": 0.391, "formation_energy_eV_per_atom": -0.306, "structure_is_by_analogy": true}, {"formula": "LaH3", "space_group": "P6_3cm", "share_of_atoms": 0.188, "formation_energy_eV_per_atom": -0.683, "structure_is_by_analogy": true}], "energy_above_that_mixture_meV_per_atom": -98}, "structure": {"cell": {"a": 11.667}, "sites": [["La", "8b", 0, 0, 0], ["B", "24c", 0.25, 0, 0], ["H", "96i", 0, 0.0873, 0.1917]], "relaxed_in": "r²SCAN", "before_relaxation": {"source": "a calculated one from the Open Quantum Materials Database", "space_group": "R-3c", "cell": {"a": 7.226, "c": 20.061}, "sites": [["La", "6b", 0, 0, 0], ["B", "18e", 0.3683, 0, 0.25], ["H", "36f", 0.0314, 0.4322, 0.8722], ["H", "36f", 0.064, 0.1922, 0.6066]]}}, "notes_on_the_results": {"notes": ["DFT reaches this structure both by itself and after a learned potential has taken the relaxation's first steps. No distortion of lower symmetry was looked for, except any that an order of spins or orbitals brings, so the crystal may be unstable against one.", "The crystal's relaxation began in space group R-3c with 32 atoms in the primitive cell, and ended within 0.03 Å of the higher symmetry of space group Fm-3c.", "The relaxed crystal is itself among the listed phases, one built by analogy with a form of PrB₃H₁₂.", "No moments survive from a start with parallel spins.", "The band gap is indirect, from Γ to a point near k = (0.14, 0.14, 0.14). At their nearest, the two edges' k-points lie 0.13 Å⁻¹ apart. The least direct gap lies at Γ. Here k is in the reciprocal axes of the conventional cell."]}, "run_times": {"relaxation_and_ground_state": ["The learned potential PET-MAD, first guess at the structure, which DFT may not use (32 atoms): 16 s on 4 vCPUs (AMD EPYC).", "r²SCAN single point, 2 runs (32 atoms, spin-polarised): 18 s (3×3×3 k-mesh) and 19 s (50 k-points) on 4 vCPUs (Intel Xeon).", "r²SCAN relaxation, 5 runs (32 atoms): from 6 s (25 k-points, 5 steps) to 15 s (50 k-points, 13 steps) on 16 vCPUs (Intel Xeon), summing to 46 s.", "r²SCAN single point with band energies (32 atoms, 3×3×3 k-mesh, bands at 35 k-points): 5 s on 16 vCPUs (Intel Xeon).", "r²SCAN single point with band energies (32 atoms, 3×3×3 k-mesh, bands at 10 k-points): 10 s on 4 vCPUs (Intel Xeon).", "Together these used 18 vCPU-minutes."]}}